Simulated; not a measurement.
{"formula": "Co4Al13", "space_group": "C2/m", "property": "relaxed structure and formation energy", "method": {"name": "r²SCAN", "program": "dft", "known_error": "On alloys and other crystals with few anions or none in our tests, it missed measured formation enthalpies by 0.05 eV per atom and volumes by 1.5% on average. Its competing phases and elements may have used one too. Put on one zero, their energies agreed within 0.13 meV per atom in nine of ten, but about one magnetic run in fifty ended in another state."}, "notes": ["A learned potential took the relaxation's first steps, and DFT finished it. No distortion of lower symmetry was looked for, except any that an order of spins or orbitals brings, so the crystal may be unstable against one.", "The hull is built from a list of measured and predicted phases of these elements, in the same method. Most of those were relaxed by a learned potential and then loosely by DFT, which in a few left the potential's cell as it was.", "In our tests the cohesive energies of 22 transition metals missed by 0.4 eV per atom on average, and a compound carries its elements' errors in proportion.", "The states at the Fermi level are averaged over about 0.1 eV.", "A label such as Co1 counts that element's sites, in the structure's order.", "The formation energy is relative to ferromagnetic fcc Co (lower in r²SCAN than its usual form) and fcc Al.", "r²SCAN puts the magnetic metals Cr, Fe and Co too low in energy beside many of their compounds, so one that has been made can seem unstable, most of all where that element is among its competing phases. In our tests, the formation energies of CoSb, Co₂P, Zr₂Co, HfCo₂, FeGe, FeSi and Cr₃Si lay about 0.1 to 0.2 eV per atom above measured ones, but those of Pt's alloys with Cr or Fe (CrPt₃, FePt, FePt₃ and Fe₃Pt) lay about as far below."], "values": {"formation_energy_eV_per_atom": -0.3, "energy_above_hull_meV_per_atom": 49, "cohesive_energy_eV_per_atom": 4.16, "band_gap_eV": 0.0, "states_at_fermi_level_per_eV_per_atom": 0.22, "unenhanced_sommerfeld_coefficient_mJ_per_K2_per_mol_of_atoms": 0.52, "density_g_per_cm3": 4.11, "volume_Å3_per_atom": 13.93, "magnetic_order": "none", "dimensions_of_bonding": 3, "is_polar": false, "nearest_neighbours_Å": {"Co–Al": 2.37, "Al–Al": 2.53}, "neighbours": {"Co1 and Co2": "11 Al at 2.37 to 3.00 Å", "Al1": "8 Al (2 at 2.53, 2 at 2.60 and 4 at 2.81 Å) and 4 Co at 2.65 Å", "Al2": "3 Co (1 at 2.37 and 2 at 2.40 Å) and 6 Al at 2.60 to 2.70 Å", "Al3": "3 Co (1 at 2.45 and 2 at 2.63 Å) and 7 Al at 2.53 to 2.81 Å", "Al4": "3 Co (2 at 2.43 and 1 at 3.00 Å) and 10 Al (7 at 2.58 to 2.81 and 3 at 3.20 to 3.26 Å)", "Al5 and Al7": "4 Co at 2.47 to 2.90 Å and 7 Al at 2.54 to 2.81 Å", "Al6": "3 Co (1 at 2.53, 1 at 2.57 and 1 at 2.58 Å) and 8 Al (1 at 2.68, 6 at 2.81 and 1 at 3.20 Å)"}, "shortest_distances_of_other_pairs_Å": {"Co–Co": 3.36}, "lowest_mixture_of_other_formulas": [{"formula": "CoAl3", "space_group": "P6_3/mmc", "share_of_atoms": 0.784, "formation_energy_eV_per_atom": -0.366, "structure_is_by_analogy": true}, {"formula": "Co2Al9", "space_group": "P2_1/c", "share_of_atoms": 0.216, "formation_energy_eV_per_atom": -0.283, "structure_is_from": "the Materials Project"}], "energy_above_that_mixture_meV_per_atom": 49}, "measured": ["Measured on Al13Co4 (orthorhombic, Pmn21): density 3.966 g/cm³ (single crystal, X-ray).", "Measured on CoAl3.25 (alloy): density 4.034 g/cm³ (X-ray).", "Measured on Al13Co4 (Pmn21): volume 14.27 Å³/atom (diffraction)."], "structure": {"cell": {"a": 16.837, "b": 4.096, "c": 7.66, "beta": 116.29}, "sites": [["Co", "4i", 0.2054, 0, 0.6951], ["Co", "4i", 0.4879, 0, 0.7705], ["Al", "2a", 0, 0, 0], ["Al", "4i", 0.085, 0, 0.3787], ["Al", "4i", 0.0929, 0, 0.8154], ["Al", "4i", 0.2454, 0, 0.1171], ["Al", "4i", 0.2987, 0, 0.5201], ["Al", "4i", 0.3734, 0, 0.9096], ["Al", "4i", 0.4158, 0, 0.3959]], "relaxed_in": "r²SCAN", "before_relaxation": {"source": "a calculated one from the Open Quantum Materials Database", "space_group": "C2/m", "cell": {"a": 17.009, "b": 4.127, "c": 7.686, "beta": 116.3}, "sites": [["Co", "4i", 0.206, 0, 0.6966], ["Co", "4i", 0.489, 0, 0.7728], ["Al", "2a", 0, 0, 0], ["Al", "4i", 0.0861, 0, 0.3778], ["Al", "4i", 0.092, 0, 0.8138], ["Al", "4i", 0.2436, 0, 0.1151], ["Al", "4i", 0.2974, 0, 0.5166], ["Al", "4i", 0.3732, 0, 0.9079], ["Al", "4i", 0.4158, 0, 0.3965]]}}, "notes_on_the_results": {"notes": ["Another structure of this formula, in space group Pnnm, lies 43 meV per atom below the crystal. That structure has a formation energy of −0.343 eV per atom and 14.0 Å³ per atom, and is listed with 102 atoms in its primitive cell. On its own mesh of k-points, that structure's gap is zero in r²SCAN. The Materials Project or the COD lists a sample in that space group.", "No lower state came from starting with parallel or opposed spins."]}, "run_times": {"relaxation_and_ground_state": ["The learned potential PET-OMat, first guess at the structure, which DFT may not use (17 atoms): 11 s on 4 vCPUs (AMD EPYC).", "r²SCAN single point, 2 runs (17 atoms): 15 s (135 k-points, light settings) and 45 s (48 k-points, spin-polarised) on 4 vCPUs (AMD EPYC).", "r²SCAN single point, 11 runs: from 6 s (17 atoms, 160 k-points, light settings) to 33 s (34 atoms, 80 k-points, spin-polarised, light settings) on 16 vCPUs (AMD EPYC), summing to 3.2 min.", "r²SCAN relaxation, 2 runs (17 atoms): 19 s (160 k-points, 6 steps) and 22 s (384 k-points, 3 steps) on 16 vCPUs (AMD EPYC).", "r²SCAN single point with band energies (17 atoms, 200 k-points, bands at 282 k-points): 16 s on 16 vCPUs (AMD EPYC).", "Together these used 71 vCPU-minutes."]}}